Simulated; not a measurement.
{"material": "rutile TiO₂ with 1 Zn for Ti and 1 W for Ti in 16 formula units, in the lowest arrangement found, stress-free", "wanted": "its energy against competing phases", "series": ["rutile TiO₂ with 1 Zn for Ti in 16 formula units, made neutral, in the lowest arrangement found, stress-free: what makes it neutral changes", "rutile TiO₂ with n times 1 Zn for Ti and 1 W for Ti, in the lowest arrangement found, stress-free: the share changes", "rutile TiO₂ with 1 M for Ti and 1 W for Ti in 16 formula units, in the lowest arrangement found, stress-free: M changes"], "method": "Plane-wave PAW DFT in VASP 6.6.1 (a patched build, r10), at 0 K and without spin, in a neutral periodic cell, Ti₁₄ZnWO₃₂. It has a cutoff of 600 eV, mostly the GW potentials, a correction for Pulay stress, and 8 k-points, moved a quarter of a step off Γ. The learned potential PET-MAD relaxed all 6 distinct arrangements of the added and missing atoms. It then searched for distortions from 190 shaken starts, and PBEsol relaxed its lowest 4 minima and went on from the lowest. The arrangements had two searches, of which the second and longer favoured symmetric ones, and replaced the first only if PBEsol put it 3 meV per formula unit lower. Each functional relaxed the atoms and the lattice itself, and went on downhill wherever a vibration at Γ was unstable, alone or with a strain, whose stiffness was taken from the learned potential. So only distortions with this cell's period were tried. Each other phase has its own search and relaxations, in a cell and on a k-mesh of its own. The α-PbO₂-type cell had no test of its vibrations in DFT. HSE06's energies are for the r²SCAN+rVV10 structures, as PBEsol's on a fine k-mesh plus the hybrid's change from it on a coarse one.", "definitions": "A formula unit is that of the undoped host, TiO₂, with its share of any added or missing atoms. Energies have no zero-point or thermal part, and no surfaces. A cell's framework is the bonds of the cations on Ti's sites, up to 1.3 times each one's mean length. The cell counts as its phase while it keeps most of the ideal framework's bonds, gains few others, and keeps roughly its shape, so it may be tilted, distorted, or rebuilt around a dopant. Coordinations are Hoppe's effective ones.", "known_errors": ["Against measurements, where the first method is judged by marks that were set beforehand.", "The enthalpy from undoped rutile to anatase, brookite and α-PbO₂-type TiO₂, in r²SCAN+rVV10, PBEsol, the LDA and HSE06: 3 changes are off by 169%, 287%, 240% and 305% of their mean size (mark 50%); the sign is right in 0, 0, 0 and 0 of 3 (mark 100%). That misses.", "Every method here puts undoped anatase, brookite and α-PbO₂-type TiO₂ below rutile, though all three are measured to lie above it.", "In four cases, finer k-meshes moved these energies by up to 1.5 meV per formula unit (6% of that difference), and HSE06's by up to 4 meV (1% of that one).", "A doped cell is one arrangement, and not an average over them. So the arrangement, and the cell's shape, can decide the sign of a change, and of a trend with the share.", "The learned potential slightly favours polar forms. Of the first 135 cells that were searched again from another seed, two ended lower, by 1 and 4 meV per formula unit. "], "the anatase phase's energy over the rutile one's, in meV per formula unit": {"r²SCAN+rVV10": 33.2, "PBEsol": -26.1, "LDA": 4.9, "HSE06": -57.8, "methods_agree_on_the_sign": "no"}, "the α-PbO₂-type phase's energy over the rutile one's, in meV per formula unit": {"r²SCAN+rVV10": -13.2, "PBEsol": -9.2, "LDA": -13.7, "HSE06": 2.0, "methods_agree_on_the_sign": "no"}, "changes": {"from": "rutile TiO₂, stress-free", "the anatase phase's energy over the rutile one's, in meV per formula unit": {"r²SCAN+rVV10": 37.5, "PBEsol": 36.7, "LDA": 39.5, "HSE06": 33.5, "methods_agree_on_the_sign": "yes"}, "the α-PbO₂-type phase's energy over the rutile one's, in meV per formula unit": {"r²SCAN+rVV10": 13.4, "PBEsol": 13.2, "LDA": 14.8, "HSE06": 8.2, "methods_agree_on_the_sign": "yes"}}, "each_phase_in_r²SCAN+rVV10": {"rutile": {"space_group": "Fmm2", "a_b_c_A": [4.598, 4.598, 2.959], "volume_per_formula_unit_A3": 31.28, "mean_bond_A_and_coordination": {"Ti": [1.952, 5.9], "W": [1.91, 5.9], "Zn": [2.054, 5.9]}, "framework's_bonds": {"ideal": 96, "lost": 0, "new": 0}, "largest_shift_from_an_ideal_site_A": 0.16, "HSE06_gap_eV": 3.46}, "anatase": {"space_group": "Pmm2", "a_b_c_A": [3.788, 3.778, 9.591], "volume_per_formula_unit_A3": 34.32, "mean_bond_A_and_coordination": {"Ti": [1.943, 5.9], "Zn": [2.04, 5.7], "W": [1.905, 5.9]}, "framework's_bonds": {"ideal": 96, "lost": 0, "new": 0}, "largest_shift_from_an_ideal_site_A": 0.19, "HSE06_gap_eV": 3.56}, "α-PbO₂-type": {"space_group": "P1", "a_b_c_A": [4.547, 5.525, 4.904], "volume_per_formula_unit_A3": 30.8, "mean_bond_A_and_coordination": {"Ti": [1.938, 5.5], "W": [1.898, 5.6], "Zn": [2.054, 5.7]}, "framework's_bonds": {"ideal": 96, "lost": 0, "new": 0}, "largest_shift_from_an_ideal_site_A": 0.13, "HSE06_gap_eV": 4.0}}, "run_times": ["a search with the learned potential PET-MAD, 3 runs (48 atoms): 144 to 292 s each on 16 vCPUs (AMD EPYC, Intel Xeon).", "a search with the learned potential PET-MAD, 3 runs (48 atoms): 244 to 423 s each on 32 vCPUs (AMD EPYC).", "PBEsol relaxation in VASP, 16 runs (48 atoms): 141 to 1,254 s each on 32 vCPUs (AMD EPYC, Intel Xeon).", "PBEsol forces on displaced atoms in VASP, 12 runs (48 atoms): 1,691 to 3,590 s each on 32 vCPUs (AMD EPYC, Intel Xeon).", "r²SCAN+rVV10 relaxation in VASP, 4 runs (48 atoms): 620 to 2,571 s each on 32 vCPUs (AMD EPYC, Intel Xeon).", "PBEsol permittivity and Born charges by perturbation theory in VASP, 3 runs (48 atoms): 3,395 to 4,361 s each on 32 vCPUs (AMD EPYC, Intel Xeon).", "r²SCAN+rVV10 forces on displaced atoms in VASP, 11 runs (48 atoms): 862 to 4,394 s each on 32 vCPUs (AMD EPYC, Intel Xeon).", "r²SCAN+rVV10 forces on a crystal that slides across the grid in VASP, 2 runs (48 atoms): 2,347 to 2,698 s each on 16 vCPUs (AMD EPYC).", "r²SCAN+rVV10 relaxation under constant forces in VASP, 3 runs (48 atoms): 2,282 to 3,644 s each on 32 vCPUs (AMD EPYC).", "r²SCAN+rVV10 levels on a fine mesh in VASP (48 atoms): 1,535 s on 32 vCPUs (AMD EPYC).", "PBEsol relaxation under constant forces in VASP, 2 runs (48 atoms): 517 to 1,211 s each on 32 vCPUs (AMD EPYC).", "PBEsol levels on a fine mesh in VASP, 4 runs (48 atoms): 732 to 1,007 s each on 32 vCPUs (AMD EPYC, Intel Xeon).", "LDA relaxation in VASP, 3 runs (48 atoms): 227 to 1,141 s each on 32 vCPUs (AMD EPYC).", "LDA forces on displaced atoms in VASP, 5 runs (48 atoms): 320 to 1,771 s each on 32 vCPUs (AMD EPYC, Intel Xeon).", "LDA permittivity and Born charges by perturbation theory in VASP (48 atoms): 4,499 s on 32 vCPUs (AMD EPYC).", "LDA relaxation under constant forces in VASP (48 atoms): 544 s on 32 vCPUs (Intel Xeon).", "LDA levels on a fine mesh in VASP (48 atoms): 1,045 s on 32 vCPUs (AMD EPYC).", "HSE06 single point in VASP, 3 runs (48 atoms): 1,983 to 3,080 s each on 32 vCPUs (Intel Xeon).", "dielectric-dependent hybrid single point in VASP (48 atoms): 1,715 s on 32 vCPUs (AMD EPYC)."]}